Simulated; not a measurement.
{"formula": "Pb0.933Zn0.067Se", "space_group": "Fm-3m", "property": "random alloy", "of": {"alloy": "Pb1-xZnxSe", "x": 0.067}, "method": {"name": "r²SCAN+rVV10 on a special quasirandom cell of 90 atoms, at 0 K and without the entropy of mixing; the gap is HSE06's without spin–orbit coupling, self-consistent on one k-point, plus what a dense mesh adds in the end members, and with degenerate band edges averaged", "program": "The DFT code, and icet 4.0 for the arrangement", "known_error": "In our tests on 56 compounds of Tl, Pb or Bi, HSE06 without spin–orbit coupling missed the measured gap by 0.5 eV on average, and was usually too wide."}, "notes": ["In our tests two codes' mixing energies differed by up to 1.3 meV per atom, which here would be 0.04 eV in the interaction parameter.", "The cell holds only 3 Zn atoms, so it is a rough stand-in for a random alloy.", "The distances are means over each shared site's 6 nearest atoms.", "The formation energy is relative to fcc Pb, hcp Zn and trigonal Se."], "caution": "Some of these results are doubtful; see the notes after them.", "values": {"band_gap_eV": 1.0, "band_gap_with_spin_orbit_eV": null, "gap_type": "direct", "valence_top_at": "L", "conduction_bottom_at": "L", "bowing_at_this_x_eV": null, "end_members_gaps_in_this_structure_eV": {"PbSe": 0.72}, "mixing_energy_meV_per_atom": 10.2, "interaction_parameter_eV_per_shared_site": 0.326, "formation_energy_eV_per_atom": -0.651, "density_g_per_cm3": 8.02, "volume_Å3_per_atom": 28.63, "volume_above_vegards_law_percent": 1.8, "mean_nearest_neighbour_distances_Å": {"Pb–Se": 3.08, "Zn–Se": 2.94}}, "structure": {"cell": {"a": 6.119}, "sites": [[{"Pb": 0.933, "Zn": 0.067}, "4a", 0, 0, 0], ["Se", "4b", 0.5, 0.5, 0.5]], "relaxed_in": "r²SCAN+rVV10", "starting_structure": "one between the relaxed PbSe and ZnSe, both begun in the structure of PbSe, which is a measured one from the Crystallography Open Database"}, "ground_state": {"method": "r²SCAN+rVV10", "program": "dft", "energy_above_hull_meV_per_atom": 29}, "notes_on_the_results": {"notes": ["The gap with spin–orbit coupling has no value, since the coupling may have inverted r²SCAN+rVV10's bands, whose gap is 0.83 eV without it. Taken as it stands, the coupling's change of −0.47 eV would give 0.53 eV.", "The bowing has no value, since ZnSe has no gap in this structure.", "By a learned potential, ZnSe would distort in this structure and gain 98 meV per atom. Its energy and volume leave that out, while the alloy's cell was free to distort, so the mixing energy may be too low, and the departure from Vegard's law may be the distortion's.", "Among measured and predicted phases the hull is of PbSe (Fm-3m) and ZnSe (F-43m), and lies 19 meV per atom below the end members in this structure, from which the mixing energy is taken.", "The structure is the supercell's average, in PbSe's symmetry, and the atoms lie up to 0.74 Å from its sites. A learned potential took the relaxation's first steps, and DFT finished it."]}, "run_times": {"this_property": ["r²SCAN+rVV10 single point, 4 runs (2 atoms): from 3 s (6×6×6 k-mesh, spin-polarised) to 8 s (360 k-points) on 4 vCPUs (AMD EPYC), summing to 17 s.", "r²SCAN+rVV10 relaxation (2 atoms, 7×7×7 k-mesh, 4 steps): 10 s on 4 vCPUs (AMD EPYC 7R43).", "r²SCAN+rVV10 single point with band energies, 2 runs (2 atoms, 7×7×7 k-mesh): 3 s (bands at 73 k-points) and 3 s (bands at 3 k-points) on 4 vCPUs (Intel Xeon 6975P-C).", "r²SCAN+rVV10+SOC single point with band energies (2 atoms, 6×6×6 k-mesh, bands at 6 k-points): 4 s on 4 vCPUs (AMD EPYC 9R45).", "r²SCAN+rVV10+SOC single point with density of states (2 atoms, 13×13×13 k-mesh): 9 s on 4 vCPUs (AMD EPYC).", "The learned potential PET-MAD, first guess at the structure, which DFT may not use (2 atoms): 12 s on 4 vCPUs (AMD EPYC).", "r²SCAN+rVV10 single point, 5 runs (2 atoms): from 4 s (6×6×6 k-mesh, spin-polarised) to 9 s (360 k-points) on 4 vCPUs (Intel Xeon), summing to 29 s.", "r²SCAN+rVV10 relaxation, 2 runs (2 atoms): 8 s (13×13×13 k-mesh, 5 steps) and 11 s (18×18×18 k-mesh, 4 steps) on 4 vCPUs (Intel Xeon).", "r²SCAN+rVV10 relaxation (90 atoms, 2×2×2 k-mesh, 6 steps): 4.8 min on 16 vCPUs (Intel Xeon).", "r²SCAN+rVV10 single point with band energies, 5 runs (2 atoms): from 4 s (11×11×11 k-mesh, bands at 6 k-points) to 6 s (45 k-points, bands at 4 k-points) on 4 vCPUs (Intel Xeon), summing to 27 s.", "r²SCAN+rVV10 single point with band energies (90 atoms, 1 k-point, bands at 4 k-points): 69 s on 16 vCPUs (Intel Xeon).", "The learned potential PET-MAD, relaxations of the shaken end members, with the choice of their supercell (90 atoms): 4.4 min on 4 vCPUs (AMD EPYC).", "HSE06 single point with band energies, 3 runs (2 atoms, bands at 4 k-points): from 6 s (7×7×7 k-mesh) to 13 s (6×6×6 k-mesh) on 16 vCPUs (Intel Xeon), summing to 28 s.", "icet and the learned potential PET-MAD, search for a special quasirandom structure, and its relaxation to start DFT from (90 atoms): 1.7 min on 4 vCPUs (AMD EPYC).", "r²SCAN+rVV10+SOC single point with band energies (2 atoms, 45 k-points, bands at 4 k-points): 11 s on 4 vCPUs (Intel Xeon).", "r²SCAN+rVV10+SOC single point with band energies (90 atoms, 1 k-point, bands at 1 k-point): 3.2 min on 16 vCPUs (Intel Xeon).", "HSE06 single point with unfolded bands (90 atoms, 1 k-point, bands at 1 k-point): 57 min on 32 vCPUs (Intel Xeon).", "Together these used 34 vCPU-hours.", "Of these, the runs added for a random alloy's supercell (methods run: r²SCAN+rVV10, a learned potential, HSE06, r²SCAN+rVV10+SOC) used 34 vCPU-hours.", "A calculation may also rest on runs that weren't added for it.", "Its runs, timed or not, include those on its pure end members."]}}